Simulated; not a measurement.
{"formula": "Sr3GeO", "space_group": "Pnma", "property": "point defect", "of": {"defect": "Ge vacancy"}, "method": {"name": "DD-RSH-CAM supercell at one k-point, with the atoms held where r²SCAN+rVV10 left them after a search in PBEsol, and corrected for its size", "program": "VASP 6.6.1, with our DFT code for the band gap and the permittivities, and pydefect 0.10.1 for the correction", "known_error": "Seven anion vacancies' levels were 0.2 eV from measured ones on average."}, "notes": ["Charges from +4 to +2 were calculated, in a supercell of 60 atoms whose images lie 10.1 Å apart. There, at one mean-value k-point, away from Γ, VASP relaxed five defect structures with PBEsol, and then, with r²SCAN+rVV10, the best at each charge that the defect held. A relaxation stops, often at its first step in the second functional, once it is predicted to gain under 4 meV more in the first or 8 meV in the second, and that gain is counted. One that runs out of steps may have up to 50 meV left. The size correction (after Kumagai and Oba) uses a static permittivity of 25 to 28 by axis."], "caution": "Some of these results are doubtful; see the notes after them.", "structure": {"cell": {"a": 7.109, "b": 10.06, "c": 7.109}, "sites": [["Sr", "4c", 0.0073, 0.25, 0.0575], ["Sr", "8d", 0.2234, 0.0298, 0.7231], ["Ge", "4c", 0.4804, 0.25, -0.0045], ["O", "4a", 0, 0, 0]], "relaxed_in": "r²SCAN+rVV10", "starting_structure": "a measured one from the Crystallography Open Database"}, "values": {"host_band_gap_eV": 0.66, "stable_charges": [2, 1, 0], "further_charges_may_be_stable": true, "transition_levels": [{"charges": "+2/+1", "above_valence_band_eV": 0.64, "below_conduction_band_eV": 0.02, "kind": "shallow donor"}, {"charges": "+1/0", "above_valence_band_eV": 0.66, "below_conduction_band_eV": 0.0, "kind": "shallow donor"}]}, "ground_state": {"method": "r²SCAN+rVV10", "program": "our DFT code", "energy_above_hull_meV_per_atom": 0, "magnetic_order": "none"}, "notes_on_the_results": {"notes": ["VASP then ran DD-RSH-CAM on one of the defect's structures and on the perfect cell, with the atoms held. Those are the states that were stable in r²SCAN or might become so, and the hybrid hasn't tested any other charge. The valence-band top is the perfect cell's highest level, moved by r²SCAN's step from its k-point to the true top, and the gap of 0.7 eV is DD-RSH-CAM's by our DFT code. DD-RSH-CAM's share of exact exchange falls from 100% at short range to 9% at long range, which is the inverse of the crystal's electronic permittivity, and is half way between at 0.4 Å.", "As the Fermi level rises through the gap, the defect's charge goes from +2 to +1, then 0. (+2/+1) is shallow: no supercell had that charge, and a hydrogen-like model with a calculated band mass of 0.23 free-electron masses binds it by roughly 0.019 eV. (+1/0) is shallow: no supercell had that charge, and a hydrogen-like model with a calculated band mass of 0.23 free-electron masses binds it by under 0.01 eV. No negative state was found to be stable in the gap.", "Counting from the valence-band top, the study from r²SCAN+rVV10's energies, in HSE06's gap of 0.7 eV, has (+2/+1) shallow, about 0.019 eV from the conduction-band bottom by a hydrogen-like model; (+1/0) shallow, under 0.01 eV from the conduction-band bottom by a hydrogen-like model.", "At a charge of +2, its 9 nearest Sr (at first 3.18 to 3.77 Å away) move about 0.1 Å outwards.", "No run was made at a charge of +1 and 0, so a deeper state there isn't ruled out. No run was made at a negative charge, since the search stops where PBEsol shows no level of the defect's own for more electrons, so such a state isn't ruled out.", "A shallow level's depth isn't the hybrid's own, since the model takes its mass and permittivity from the study in r²SCAN. In our tests on nine oxides of Zn, Cd or main-group metals, DD-RSH-CAM's gap was always wider than the measured one, by 0.7 eV on average. So this gap may be too wide, and levels may lie nearer one edge or both than is given.", "The remaining notes are on the crystal's structure and ground state.", "At its size, the gap in r²SCAN+rVV10 is typically 20 to 40% too narrow, by our tests, and can be under half the real one."]}, "run_times": {"this_property": ["Our DFT code, r²SCAN DFPT permittivity and Born charges with their ground state (20 atoms, 72 k-points, 576-point k-mesh for the density and further k-points of its own for the field's response): 2.1 min on 32 vCPUs (AMD EPYC).", "Our DFT code, r²SCAN DFPT permittivity and Born charges with their ground state (20 atoms, 294 k-points, further k-points of its own for the field's response): 8.3 min on 16 vCPUs (AMD EPYC).", "Our DFT code, RPA@r²SCAN dielectric matrix at one q-point with its ground state (20 atoms, 2 k-points, 2,121 empty bands, 100 eV screening cutoff): 1.9 min on 16 vCPUs (AMD EPYC).", "Our DFT code, DD-RSH-CAM single point (20 atoms, 32 k-points): 2.1 min on 32 vCPUs (AMD EPYC).", "Our DFT code, r²SCAN single point, 2 runs (20 atoms): 15 s (24 k-points) and 24 s (72 k-points) on 4 vCPUs (AMD EPYC).", "Our DFT code, r²SCAN single point with band energies (20 atoms, 54 k-points, bands at 74 k-points): 22 s on 16 vCPUs (AMD EPYC).", "Our DFT code, r²SCAN single point with band energies, 2 runs (20 atoms): 18 s (32 k-points, bands at 4 k-points) and 21 s (54 k-points, bands at 5 k-points) on 4 vCPUs (AMD EPYC).", "Our DFT code, HSE06 single point (20 atoms, 32 k-points): 92 s on 32 vCPUs (AMD EPYC).", "Our DFT code, r²SCAN DFPT Γ-point phonons, permittivity and Born charges with their ground state (20 atoms, 72 k-points): 42 min on 16 vCPUs (AMD EPYC).", "pydefect, finite-size charge corrections, 8 runs: 1 to 3 s each on 4 vCPUs, summing to 17 s.", "Its runs, timed or not, include those on the perfect crystal, and the semilocal search for the defect's structures."]}}